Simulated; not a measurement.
{"formula": "ScZn3P3", "space_group": "P6_3/mmc", "property": "electric field gradients and quadrupole couplings", "method": {"name": "r²SCAN", "program": "dft", "known_error": "In our tests on 74 crystals, 83 quadrupole couplings of various elements lay typically 10% from the measured ones, and within 25% four times in five, though small ones can be far off."}, "notes": ["The gradients are for atoms at rest. Vzz is the tensor's principal value of largest size. A coupling is the size of eQVzz/h, for the isotope's tabulated quadrupole moment Q (Stone, IAEA, INDC(NDS)-0833, 2021). A site's number counts its element's sites in the structure's order."], "caution": "The crystal's structure or ground state is in some doubt; see the notes after the results.", "structure": {"cell": {"a": 3.906, "c": 19.37}, "sites": [["Sc", "2a", 0, 0, 0], ["Zn", "2c", "1/3", "2/3", 0.25], ["Zn", "4f", "1/3", "2/3", 0.6263], ["P", "2d", "1/3", "2/3", 0.75], ["P", "4f", "1/3", "2/3", 0.079]], "relaxed_in": "r²SCAN", "starting_structure": "a guess, made by putting other elements into another crystal's structure, and relaxing or resizing it with learned potentials"}, "values": {"sites": {"Sc": {"Vzz_1e21_V_per_m2": 0.9, "asymmetry": 0.0, "Vzz_axis": "along c", "isotope": "45Sc", "quadrupole_coupling_size_MHz": 4.76, "highest_NQR_line_MHz": 1.02}, "Zn1": {"Vzz_1e21_V_per_m2": 16.3, "asymmetry": 0.0, "isotope": "67Zn", "quadrupole_coupling_size_MHz": 48.1, "highest_NQR_line_MHz": 14.4}, "Zn2": {"Vzz_1e21_V_per_m2": -0.79, "asymmetry": 0.0, "isotope": "67Zn", "quadrupole_coupling_size_MHz": 2.34, "highest_NQR_line_MHz": 0.702}, "P1": {"Vzz_1e21_V_per_m2": 4.12, "asymmetry": 0.0}, "P2": {"Vzz_1e21_V_per_m2": -2.08, "asymmetry": 0.0}}}, "ground_state": {"method": "r²SCAN", "program": "dft", "energy_above_hull_meV_per_atom": 16, "magnetic_order": "none"}, "notes_on_the_results": {"notes": ["The remaining notes are on the crystal's structure and ground state.", "In r²SCAN, a gap as narrow as this crystal's is often half the real one, or less."]}, "run_times": {"this_property": ["r²SCAN single point with electric field gradients (14 atoms, 200 k-points): 14 s on 4 vCPUs (AMD EPYC)."]}}